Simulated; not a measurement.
{"formula": "UFe2P2", "space_group": "I4/mmm", "property": "Bader charges", "method": {"name": "r²SCAN, with Bader's analysis of the density", "program": "our DFT code", "known_error": "In our tests on over 100 crystals, our DFT code's and VASP's mean charges of an element differed by 0.01 e in the median, and by about 0.3 e at most, in perchlorates, where our DFT code's match a calculation with all the electrons."}, "notes": ["A Bader charge is not an oxidation state: in a salt it's usually smaller, and in an alloy it also counts how the atoms share the space.", "Our own script averages the atoms' charges, and gives any maximum of the density on a bond between two like atoms of a non-metal or metalloid to those atoms.", "Electrons between the atoms, as in an electride, count as an atom's unless the density has a maximum there.", "The values leave out spin–orbit coupling.", "The remaining notes are on the crystal's structure and ground state.", "A partly filled 5f shell has several states in r²SCAN, and a calculation can end in one that is up to 0.1 eV per atom above the lowest, with another gap and another ranking of the magnetic orders. In our tests, r²SCAN's volumes for metals with moments on uranium ran from 4% too small to 7% too large.", "DFT can miss strong correlation in the 5f bands of uranium, so the real states at the Fermi level may be quite different.", "In square sheets of Fe in tetrahedra, r²SCAN gives moments that are too large, and often a gap. Real crystals with such sheets are mostly metals, with smaller moments or, as in FeSe and LiFeAs, no magnetic order.", "r²SCAN can give a metal moments that are too large, or that the real one lacks, and can choose the wrong order."], "caution": "The crystal's structure or ground state is in some doubt; see the notes after the results.", "structure": {"cell": {"a": 3.948, "c": 9.141}, "sites": [["U", "2a", 0, 0, 0], ["Fe", "4d", 0, 0.5, 0.25], ["P", "4e", 0, 0, 0.3714]], "relaxed_in": "r²SCAN", "starting_structure": "a calculated one from the Materials Project"}, "values": {"mean_charges_e": {"U": 1.52, "Fe": 0.17, "P": -0.94}, "mean_basin_volumes_Å3": {"U": 18.9, "Fe": 10.8, "P": 15.4}}, "ground_state": {"method": "r²SCAN", "program": "our DFT code", "energy_above_hull_meV_per_atom": 0, "magnetic_order": "ferrimagnetic"}, "notes_on_the_results": {"notes": ["The remaining notes are on the crystal's structure and ground state.", "The ground state's moments on uranium are the spins alone, without the orbital moments that spin–orbit coupling brings. The real moments on uranium, and their order, may be quite different, and in many such metals they vanish."]}, "run_times": {"this_property": ["Our DFT code, r²SCAN single point with Bader charges (5 atoms, 1,200 k-points, spin-polarised): 33 s on 4 vCPUs (AMD EPYC)."]}}